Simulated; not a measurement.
{"formula": "Ta2GeB", "space_group": "P6_3/mmc", "property": "optical response and colour of a metal", "method": {"name": "r²SCAN", "program": "dft", "known_error": "In our tests on 21 metals, its reflectance near 633 nm missed the measured one by 4 percentage points in the median, but by 19 to 28 in copper, TiN and AuAl₂, and in an earlier test by 38 in VN."}, "notes": ["The spectrum is that of independent particles, without local fields or spin–orbit coupling. The free electrons' damping isn't calculated, but taken as 0.1 eV. The transitions between bands are smeared by 0.1 eV, and their lifetimes, which would smooth peaks and dips, are left out.", "A reflectance is a flat surface's at normal incidence, and the colour is that of its mirror reflection in daylight. They and ε are means over polarisations. The film is free-standing and has that mean ε, and the sunlight is AM1.5G. The sphere is far smaller than the wavelength, and a value for a range is a mean over photon energy. The dip is the lowest clear local minimum from 390 to 750 nm, and its place is only rough.", "The lowest plasmon is taken as the first energy at which ε₁ rises through zero with an ε₂ under 2, or under 5 if that zero is sharp. The strongest peak of energy loss can lie far higher. Over 8 eV ε₁ often grazes zero, so the plasmon can be many eV wide, and another zero could have counted. Its energy hasn't been tested against measurement."], "structure": {"cell": {"a": 3.275, "c": 12.634}, "sites": [["Ta", "4f", "1/3", "2/3", 0.5974], ["Ge", "2c", "1/3", "2/3", 0.25], ["B", "2a", 0, 0, 0]], "relaxed_in": "r²SCAN", "starting_structure": "a calculated one from the Open Quantum Materials Database"}, "values": {"unscreened_plasma_energy_of_free_electrons_eV": 4.84, "least_unscreened_plasma_energy_over_polarisations_eV": 3.79, "polarisation_of_plasmon_and_onset": "along c", "lowest_plasmon_eV": 20.38, "interband_onset_eV": null, "reflectance_percent": {"450 nm": 49, "550 nm": 44, "633 nm": 49, "650 nm": 49}, "permittivity_at_633_nm": {"ε1": 6.0, "ε2": 18}, "dip_in_reflectance": {"wavelength_nm": 550, "reflectance_percent": 44}, "interband_ε2": {"0.5 eV": 19, "0.75 eV": 19, "1 eV": 19, "1.25 eV": 19, "1.5 eV": 19, "2 eV": 17, "3 eV": 18, "5 eV": 13}, "colour_CIELAB": {"L*": 73, "a*": 4, "b*": -4, "C*": 6}, "sunlight_absorbed_by_an_opaque_piece_percent": 48, "daylight_through_a_10_nm_film_percent": 27, "width_of_hyperbolic_range_eV": 0.0, "absorption_of_a_small_sphere_in_water_um2_per_um3": {"400 to 700 nm": 11, "700 to 1350 nm": 5.9}, "mean_interband_ε2_from_800_to_2500_nm": 19}, "ground_state": {"method": "r²SCAN", "program": "dft", "energy_above_hull_meV_per_atom": 69, "magnetic_order": "none"}, "notes_on_the_results": {"notes": ["The free electrons' plasma energy is 4.84 eV (3.8 across c and 6.4 along c). The plasmon is given for light polarised along c, where the crystal conducts best. That polarisation's ε₁ first rises through zero at 1.19 eV, but with an ε₂ of 17 that is too damped to count as a plasmon. The lowest zero that is sharp, or has little loss, is the plasmon at 20.38 eV.", "Up to 8 eV, the mean ε₂ of the transitions between bands has a local peak of 20 at 2.7 eV. For light polarised along c, the ε₂ of the transitions between bands is already over 1 at 0.3 eV, the lowest energy that is looked at, so no onset is given. A clear window, in which it stays under 1 just above the plasmon, is looked for only where the plasmon lies under 5 eV.", "At 633 nm, by axis, ε is 9.4 + 18i across c and −0.76 + 17i along c. Depending on the polarisation, it reflects 47% across c and 52% along c, a contrast of 5 points.", "The absorption of a small sphere of it in water has no strong, clear peak between 0.5 and 5 eV, but rises to 35 μm² per μm³ by 5 eV. The sphere's plasmon needs ε₁ near −3.5 and a small ε₂.", "From 4.94 eV to 6.04 eV, ε₁ is negative for one polarisation and positive for another, and that is the widest of several such stretches. But to count as hyperbolic it has to be larger in size than ε₂ in both, and no such range is 0.05 eV wide. Within that stretch it comes nearest at 5.82 eV, where ε is −2.7 + 9.4i across c and 4.8 + 17i along c."]}, "run_times": {"this_property": ["r²SCAN single point with independent-particle optics (8 atoms, 676 k-points, 101 bands, k·p interpolation between the k-points): 38 s on 4 vCPUs (AMD EPYC)."]}}